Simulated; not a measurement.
{"formula": "NbV3C2P2", "space_group": "P3m1", "property": "orbital make-up of the electronic states", "method": {"name": "r²SCAN, with Löwdin's projections of the states", "program": "our DFT code", "known_error": "In our tests on 61 crystals, our DFT code and VASP agreed within 0.05 eV on a centre and 1 point on a share nine times in ten, but another choice of orbitals often changes a share by 10 to 60% of itself, and typically moves a centre by 0.1 eV, or by 0.3 for an early metal's d and 0.7 for a metal's p."}, "notes": ["Our DFT code projects the states on free atoms' orbitals, made orthogonal by Löwdin's method, and our own script averages over energy, so counts and shares are approximate.", "A shell's centre is the mean energy of the middle 80% of its filled states, over all its element's atoms, and its marks are the means around their 10% and 90% points. Its count includes its share of the bonds, so a formally empty shell has one too.", "Energies are from the Fermi level, and states are counted down to −17 eV. A shell may have gaps between its marks, so its centre is a mean and needn't be a level. Weight in a distant band can pull a mark far out, and the centre too.", "Densities of states are of both spins, and are converged to about 5%, except beside narrow peaks and in dips. Those at the Fermi level are averaged over about 0.1 eV, so beside a steep edge they take in its tail.", "The rest of the states lies in shells that aren't named, such as most elements' outer s, or in no orbital, as between the atoms. Most metals' empty p shells aren't projected on, so their neighbours' counts and shares take in part of that weight."], "structure": {"cell": {"a": 3.135, "c": 10.988}, "sites": [["Nb", "1a", 0, 0, 0], ["V", "1a", 0, 0, 0.3099], ["V", "1b", "1/3", "2/3", 0.4994], ["V", "1b", "1/3", "2/3", 0.7944], ["C", "1c", "2/3", "1/3", 0.4045], ["C", "1c", "2/3", "1/3", 0.8866], ["P", "1a", 0, 0, 0.6464], ["P", "1b", "1/3", "2/3", 0.1633]], "relaxed_in": "r²SCAN", "starting_structure": "a calculated one from the Open Quantum Materials Database"}, "values": {"filled_shells": {"Nb 4d": {"electrons_per_atom": 4.2, "centre_eV": null, "lower_mark_eV": null, "upper_mark_eV": -1.0}, "V 3d": {"electrons_per_atom": 3.9, "centre_eV": -3.14, "lower_mark_eV": -7.3, "upper_mark_eV": -0.6}, "C 2p": {"electrons_per_atom": 3.3, "centre_eV": -4.66, "lower_mark_eV": -6.4, "upper_mark_eV": -3.0}, "P 3p": {"electrons_per_atom": 3.6, "centre_eV": -4.4, "lower_mark_eV": -6.9, "upper_mark_eV": -1.8}}, "states_at_the_fermi_level_per_eV_per_atom": 0.39, "mean_states_per_eV_per_atom_in_ranges_from_the_fermi_level": {"−1.5 to 0 eV": 0.37, "−0.3 to 0 eV": 0.41, "0 to 0.3 eV": 0.43, "0 to 1.5 eV": 0.93}, "shares_at_the_fermi_level_percent": {"V 3d": 72, "Nb 4d": 13, "P 3p": 6, "C 2p": 5, "the rest": 4}, "states_at_the_fermi_level_per_eV_per_atom_of_its_element": {"Nb 4d": 0.42, "V 3d": 0.76, "C 2p": 0.072, "P 3p": 0.097}}, "ground_state": {"method": "r²SCAN", "program": "our DFT code", "energy_above_hull_meV_per_atom": 37, "magnetic_order": "none"}, "notes_on_the_results": {"notes": ["Part of Nb 4d lies far down, among the s bands, which pull its lower mark down to −9.7 eV, and can pull its centre too, which comes out at −4.09 eV, so neither is given as a value.", "Within 1.5 eV of the Fermi level the density of states, per eV and atom and averaged over about 0.1 eV, is highest (1.47) at +1.15 eV. Within 1.5 eV of the Fermi level it is lowest (0.23) at −0.90 eV."]}, "run_times": {"this_property": ["Our DFT code, r²SCAN single point with density of states (8 atoms, 676 k-points, 3,456-point k-mesh for the density of states): 17 s on 16 vCPUs (AMD EPYC)."]}}